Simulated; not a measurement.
{"formula": "VCo2Zn", "space_group": "Fm-3m", "property": "plasma frequency and Fermi velocity", "method": {"name": "r²SCAN", "program": "The DFT code and BoltzTraP2 26.3.1", "known_error": "In our tests on 28 metals, its plasma frequencies missed the measured ones by 13% in the median and were mostly too high, most of all in the magnets Fe and FeSn, at 1.7 and 2.6 times the measured."}, "notes": ["BoltzTraP2 interpolated the bands from 510 irreducible k-points. The sums over the Fermi surface are at 300 K, without spin–orbit coupling, averaged over magnetic domains. The plasma frequency is Drude's, unscreened. All electrons are taken to have one mean free path λ, which isn't calculated. Correlations that make electrons heavier are left out.", "These are the figures of the magnetic order that is given, and can change much with that order.", "The remaining notes are on the crystal's structure and ground state.", "r²SCAN can give a metal moments that are too large, or that the real one lacks, and can choose the wrong order."], "caution": "The crystal's structure or ground state is in some doubt; see the notes after the results.", "values": {"plasma_frequency_eV": 3.47, "rms_fermi_velocity_1e5_m_per_s": 3.9, "resistivity_times_mean_free_path_1e-16_ohm_m2": 16.8}, "structure": {"cell": {"a": 5.713}, "sites": [["V", "4a", 0, 0, 0], ["Co", "8c", 0.25, 0.25, 0.25], ["Zn", "4b", 0.5, 0.5, 0.5]], "relaxed_in": "r²SCAN", "starting_structure": "a calculated one from the Materials Project"}, "ground_state": {"method": "r²SCAN", "program": "dft", "energy_above_hull_meV_per_atom": 0, "magnetic_order": "antiferromagnetic"}, "notes_on_the_results": {"notes": ["On their own k-mesh, these sums have 0.35 states per eV and atom at the Fermi level.", "The remaining notes are on the crystal's structure and ground state.", "In its magnetic order, a distortion strains the crystal by up to 2.8%, which is averaged out in the structure that is given."]}, "run_times": {"this_property": ["r²SCAN single point with band energies, 5 runs (8 atoms, 864 k-points, spin-polarised): from 12 s (bands at 90 k-points) to 19 s (bands at 320 k-points) on 16 vCPUs (AMD EPYC), summing to 80 s.", "BoltzTraP2, band interpolation and Boltzmann transport, 3 runs (8 atoms, 10 bands): from 4 s (90 irreducible k-points) to 6 s (510 irreducible k-points) on 4 vCPUs (AMD EPYC), summing to 14 s.", "Together these used 22 vCPU-minutes."]}}